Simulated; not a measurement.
{"formula": "VFeB", "space_group": "Cmcm", "property": "magnetocrystalline anisotropy and orbital moments", "method": {"name": "r²SCAN with spin–orbit coupling, in the projected form, by second variation, summed by tetrahedra", "program": "dft", "known_error": "On 20 ferromagnetic metals in our tests, given their measured structures and orders, it had the measured easy direction for 16 and the anisotropy constant within a factor of two for 10, but another order can reverse its sign. r²SCAN has no unique form for spins that can tilt. On 60 random magnets with small cells, in the DFT code but with smearing, older PAW data and coarser k-meshes, the spin–orbit part in its multicollinear form, which we trust less, differed from the projected form's by a median of 21%, and had the other sign for 6. In the projected form, second variation came within 10% of self-consistent runs for 56 of the 58 of those that had both."}, "notes": ["The anisotropy field is 2K/M, the magnetic hardness is √(K/μ₀M²), and the bound on the energy product is for a coercivity as large as that field.", "The anisotropy is for 0 K, and includes the dipolar energy. We haven't tested the orbital moments against measurements.", "The remaining notes are on the crystal's structure and ground state.", "r²SCAN puts the magnetic metals Cr, Fe and Co too low in energy beside many of their compounds, so one that has been made can seem unstable, most of all where that element is among its competing phases.", "r²SCAN can give a metal moments that are too large, or that the real one lacks, and can choose the wrong order."], "values": {"anisotropy_constant_MJ_per_m3": 0.35, "anisotropy_energy_meV_per_magnetic_atom": 0.065, "easy_axis": "c", "hard_axis": "b", "direction_is_clear_of_the_k_point_error": true, "anisotropy_field_T": 1.1, "magnetic_hardness_parameter": 0.84, "bound_on_the_energy_product_kJ_per_m3": 127, "spin_magnetisation_T": 0.8, "orbital_moments_μB": {"spins along c": {"V": -0.016, "Fe": 0.046}, "spins along a": {"V": -0.016, "Fe": 0.045}}}, "structure": {"cell": {"a": 3.005, "b": 13.446, "c": 2.936}, "sites": [["V", "4c", 0, 0.0893, 0.25], ["Fe", "4c", 0, 0.2991, 0.25], ["B", "4c", 0, 0.4648, 0.25]], "relaxed_in": "r²SCAN", "starting_structure": "a guess, made by putting other elements into a known structure and scaling its cell"}, "ground_state": {"method": "r²SCAN", "program": "dft", "energy_above_hull_meV_per_atom": 50, "magnetic_order": "ferrimagnetic"}, "notes_on_the_results": {"notes": ["Spin–orbit coupling is added to the collinear state by second variation. In r²SCAN the spin moments within atomic spheres are V −0.39, Fe 2.56 μB. The magnetic atoms are taken to be those of Fe.", "The easiest direction is c. Spins along a cost 0.065 meV per magnetic atom more, and along b, the hardest, 0.164. The barrier between the first two is K = 0.354 MJ/m³, to within about 0.018 from the k-points and how they are summed.", "In meV per magnetic atom, the energy along a less that along c is made of +0.065 from spin–orbit coupling in second variation with smearing, −0.001 from removing the smearing and +0.002 from the dipolar fields between the atoms (without a sample's shape). Half the change in each element's spin–orbit energy is V +0.022, Fe +0.042, B +0.000. That splits what two elements cause together equally between them, and would add up to the first part if second order were exact.", "Orbital moments are means over a site's atoms, projected on orthogonalised (Löwdin) atomic orbitals, in second variation, and positive where parallel to the atom's spin.", "The dipolar part is summed over the spin density of the run without spin–orbit coupling. It leaves out each atom's field on itself, taking an atom to be all the points that lie nearest to it.", "In its projected form, r²SCAN sees the spin density only along the direction that is being tested, so a tilt of the spins away from that direction has no exchange field.", "The finest k-mesh has 6,144 points. The directions' energies are summed on it by tetrahedra, which have no smearing but converge more slowly with the k-mesh. The density, the spin and orbital moments and the elements' shares have a Gaussian smearing of 0.1 eV. The PAW data and the cutoff, of 561 eV, are the defaults of the DFT code."]}, "run_times": {"this_property": ["r²SCAN single point (6 atoms, 768 k-points, spin-polarised): 18 s on 4 vCPUs (Intel Xeon).", "NumPy and SciPy, dipolar sum over the spin density: 2 s on 4 vCPUs (Intel Xeon).", "r²SCAN single point with force-theorem magnetic anisotropy, continued from the converged state (6 atoms, 768 k-points, 6,144-point k-mesh for the non-self-consistent bands, spin-polarised): 2.7 min on 4 vCPUs (Intel Xeon).", "Together these used 12 vCPU-minutes."]}}